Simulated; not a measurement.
{"formula": "K2Tl2PtO6", "space_group": "C2/m", "property": "relaxed structure and formation energy", "method": {"name": "r²SCAN", "program": "dft", "known_error": "On oxides and halides in our tests, it missed measured formation enthalpies by 0.07 eV per atom and volumes by 1% on average. Its competing phases and elements may have used any of our builds. Put on one zero, their energies agreed within 0.13 meV per atom in nine of ten, but about one magnetic run in fifty ended in another state."}, "notes": ["A learned potential took the relaxation's first steps, and DFT finished it. No distortion of lower symmetry was looked for, except any that an order of spins or orbitals brings, so the crystal may be unstable against one.", "The values with spin–orbit coupling rest on a further run, with no atom moved. All the others leave it out.", "The hull is built from a list of measured and predicted phases of these elements, in the same method. Most of those were relaxed by a learned potential and then loosely by DFT, which in a few left the potential's cell as it was.", "In our tests the cohesive energies of 22 transition metals missed by 0.4 eV per atom on average, and a compound carries its elements' errors in proportion.", "Without spin–orbit coupling, which lowers free atoms of Tl, Pb, Bi and Po, the cohesive energy is too high.", "A label such as O1 counts that element's sites, in the structure's order.", "The formation energy is relative to bcc K, hcp Tl, fcc Pt and O₂ molecules.", "Our list of phases has no other structure of this formula, so none was compared.", "In our tests on compounds of Rh, Ir, Pd, Pt or Au with oxygen or a halogen, the gap in r²SCAN was typically 30 to 50% narrower than HSE06's, which may itself be too wide."], "values": {"formation_energy_eV_per_atom": -1.103, "energy_above_hull_meV_per_atom": 0, "cohesive_energy_eV_per_atom": 3.7, "band_gap_eV": 1.49, "gap_is_direct": false, "least_direct_gap_eV": 1.77, "density_g_per_cm3": 7.31, "volume_Å3_per_atom": 16.08, "magnetic_order": "none", "formation_energy_with_spin_orbit_eV_per_atom": -1.094, "band_gap_with_spin_orbit_eV": 1.44, "least_direct_gap_with_spin_orbit_eV": 1.72, "dimensions_of_bonding": 3, "is_polar": false, "nearest_neighbours_Å": {"Pt–O": 2.01, "Tl–O": 2.3, "K–O": 2.69}, "neighbours": {"K": "6 O (2 at 2.69, 2 at 2.70 and 2 at 2.88 Å)", "Tl": "6 O (4 at 2.30 and 2 at 2.34 Å) [TlO₆ octahedron, angles 73 to 102°]", "Pt": "6 O (2 at 2.01 and 4 at 2.02 Å) [PtO₆ octahedron, angles 86 to 94°]", "O1": "1 Pt at 2.01 Å, 2 Tl at 2.30 Å and 2 K at 2.69 Å", "O2": "1 Pt at 2.02 Å, 2 Tl at 2.30 and 2.34 Å and 2 K at 2.70 and 2.88 Å"}, "shortest_distances_of_other_pairs_Å": {"Tl–Tl": 3.26, "Tl–Pt": 3.32, "K–K": 3.33, "K–Tl": 3.61, "K–Pt": 3.62}, "lowest_mixture_of_other_formulas": [{"formula": "K3Tl3PtO8", "space_group": "R-3m", "share_of_atoms": 0.779, "formation_energy_eV_per_atom": -1.131, "structure_is_by_analogy": true}, {"formula": "Tl2Pt2O7", "space_group": "Fd-3m", "share_of_atoms": 0.143, "formation_energy_eV_per_atom": -0.852, "structure_is_from": "the Materials Project"}, {"formula": "K2PtO3", "space_group": "P6_3/mcm", "share_of_atoms": 0.078, "formation_energy_eV_per_atom": -1.233, "structure_is_by_analogy": true}], "energy_above_that_mixture_meV_per_atom": -4}, "structure": {"cell": {"a": 5.843, "b": 9.894, "c": 6.423, "beta": 107.74}, "sites": [["K", "4g", 0, 0.1696, 0], ["Tl", "4h", 0, 0.3353, 0.5], ["Pt", "2c", 0, 0, 0.5], ["O", "4i", 0.232, 0, 0.3236], ["O", "8j", 0.206, 0.1491, 0.6782]], "relaxed_in": "r²SCAN", "before_relaxation": {"source": "a calculated one from the Alexandria database", "space_group": "C2/m", "cell": {"a": 5.938, "b": 10.05, "c": 6.512, "beta": 107.55}, "sites": [["K", "4g", 0, 0.1684, 0], ["Tl", "4h", 0, 0.3354, 0.5], ["Pt", "2c", 0, 0, 0.5], ["O", "4i", 0.2311, 0, 0.3233], ["O", "8j", 0.2043, 0.1484, 0.6779]]}}, "notes_on_the_results": {"notes": ["Through its 6 O, Tl shares edges with 3 Tl and 3 Pt. Through its 6 O, Pt shares edges with 6 Tl. That count leaves out K.", "The relaxed crystal is itself among the listed phases, one from Alexandria.", "No moments survive from a start with parallel spins.", "The band gap is indirect, from the zone-boundary point k = (0, 1, 0.5) to Γ. The least direct gap lies at Γ. Here k is in the reciprocal axes of the conventional cell."]}, "run_times": {"relaxation_and_ground_state": ["The learned potential PET-MAD, first guess at the structure, which DFT may not use (11 atoms): 15 s on 4 vCPUs (AMD EPYC).", "r²SCAN single point, 3 runs (11 atoms): from 14 s (32 k-points) to 20 s (245 k-points) on 4 vCPUs (Intel Xeon), summing to 54 s.", "r²SCAN relaxation (11 atoms, 60 k-points, 5 steps): 17 s on 4 vCPUs (Intel Xeon).", "r²SCAN single point with band energies (11 atoms, 60 k-points, bands at 119 k-points): 8 s on 16 vCPUs (AMD EPYC).", "r²SCAN single point with band energies (11 atoms, 60 k-points, bands at 20 k-points): 24 s on 4 vCPUs (Intel Xeon).", "r²SCAN+SOC single point with band energies (11 atoms, 32 k-points, bands at 11 k-points): 11 s on 16 vCPUs (Intel Xeon).", "Together these used 12 vCPU-minutes."]}}